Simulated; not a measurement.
{"property": "capture of carriers at a defect's level", "host": "monoclinic ZrO₂", "formula": "ZrO2", "space_group": "P2_1/c", "defect": "Ru on a site of Zr", "symbol": "Ru_Zr", "level": "(-3/-4)", "method": "Every value is calculated by DFT, and not measured, in our plane-wave PAW DFT code. Each is under its method's name: the screened hybrid HSE06; DD-r²SCAN, which is r²SCAN with a share of 1/ε∞ = 0.206 of unscreened exact exchange; the middle-range hybrid HISS; or plain r²SCAN, whose gap is too narrow. The cell has 144 sites, on r²SCAN's lattice, with one mean-value k-point and smooth cutoffs centred on 510 eV (HSE06 and HISS) and 540 eV (DD-r²SCAN and r²SCAN). Each charge's start came from a search of many sites, shapes and spins in r²SCAN and HSE06. HSE06 relaxed those starts. To find two states that a downhill path joins, one charge's structure is then given the other charge and relaxed. Each method relaxed both states at those spins, and followed each along the line through the minima, with closed shells kept unpolarised. Lower electronic states were searched for at both minima's structures, and not at the other points. The points take a looser SCF tolerance than the default, which moved a test's energy by under 0.2 meV. Where the carrier leaves its orbital on the defect, the difference of the two curves is extended as a straight line. Levels have Kumagai and Oba's correction (Phys. Rev. B 89, 195205), and count from that method's own band edges. The ions beyond the cell are added, as a second vibration that a point charge displaces, to the relaxation energies, Huang–Rhys factors, light, barriers and cross-sections. Cross-sections follow Alkauskas, Yan and Van de Walle (Phys. Rev. B 90, 075202), on each method's anharmonic curves. All take HSE06's electron–phonon coupling with the bands within 26 meV of the edge, uncorrected for the cell's charge, and a point charge's Sommerfeld factor at HSE06's harmonic mean mass. That analysis is by our own code. There is no spin–orbit coupling, dispersion term, vibrational entropy or narrowing of the gap by vibrations.", "lab_check": {"result": "This kind missed most of the marks that were set before it was compared with measurements. Only its levels passed. The figures are HSE06's, mostly for Si, Ge and GaN, and no gate oxide or silicon nitride was checked.", "levels": "Passed in HSE06 and DD-r²SCAN, and missed in the other two. 55 of 57 were found, and missed by 0.13 eV on average (10% of the gap), and by up to 0.67. DD-r²SCAN's missed by 0.13, HISS's by 0.18 and r²SCAN's by 0.28. Differences within a host missed by 0.14 eV, which is 90% of their mean size, though those over 0.2 eV had the right sign in 93% of pairs. The only three in oxides (Ga₂O₃ and ZnO) were all about 0.4 eV too shallow (34 to 71% of their depth). HSE06's gaps of GaN and AlN are 8% too narrow, and the other hybrids' 5 to 16% too wide. Oxides' gaps may be further off.", "relaxation_energies": "Missed. 20 were too large by 0.17 eV on average (53% of the measured mean), as an offset and not a factor, and the other hybrids' were larger still. In GaN about 0.07 eV of that comes from how the measured ones are defined. Changes within a host were good to 28%, and those over 0.1 eV had the right sign in 96% of pairs. Ten phonon energies were 37% too low, largely as they leave out the ions beyond the cell.", "light": "Missed. All 16 energies were too low, by 0.45 eV on average (17%; DD-r²SCAN's missed by 12% and HISS's by 11%) and by up to 1.3 in ZnO, though changes over 0.2 eV within a host all had the right sign. Ten widths in GaN were within 11% on average, but their order was unreliable.", "cross_sections": "Missed badly. 30 of 44 got a value. The 16 that release under three times their relaxation energy were off by a median factor of 10, and by up to 10⁵. The other 14 were off by a median factor of about 6,000, and by up to 10¹⁰ or more, nearly all too low, as were all 7 at attractive centres.", "barriers": "Missed. The cross-sections' own had a value for only 11, which missed by 0.02 eV on average, or as much as their size. Of the 16 classical barriers on the curves, 8 were under 0.1 eV, and the rest were 0.12 to 2.3 eV. So a high barrier or a small cross-section here doesn't show that the real capture is slow."}, "known_error": "A random sample, of 69 levels of 25 defects, was repeated in HSE06 in a cell about twice as large, at one k-point. In gaps over 2 eV the levels moved by 0.3% of the gap on average, the relaxation energies by 1.5% of their mean and the barriers by 5% of theirs. In narrower gaps those were 1.3%, 7% and 27%, the last mostly in a few cases. Cross-sections typically moved under twofold, but at worst by over 10⁵ (in Ge). By the later, fuller set of those repeats, about one in nine distances between the minima, and one in seven Huang–Rhys factors, moved by 10% or more. Searching 26 crossings in all coordinates changed their barriers by about 20% of their mean, and lowered 5 by over 0.1 eV. In a small cell, VASP's HSE06 repeated 172 sums of the two relaxation energies to 0.3% of their mean in the wider gaps, and to 0.5% in the narrower. In one more it ended in another electronic state, and was 55% higher. A barrier that rests on an extended curve is rough. Searching 47 defects again, with three times the random moves, found a state that was over 0.1 eV lower at 5 of their 154 stable charges (3%), all in oxides.", "definitions": "Q is the mass-weighted distance along the straight line from the higher charge's minimum (x = 0) to the lower's (x = 1). A charge's relaxation energy is its energy at the other's structure above its own minimum. Its phonon energy is from the cell's curvature along Q about that minimum, and its Huang–Rhys factor counts the phonons in its relaxation. A barrier on the curves is the least classical energy at which the two states meet, with the carrier at its band's edge. Tunnelling or a crossing off the line can make a real activation energy far lower, and a repulsive centre's field adds to it. Marcus's is (released − λ)²/4λ, for the mean relaxation energy λ, where the two are within twofold. A capture is inverted if it releases more than the final charge's relaxation energy. Light's energies are vertical ones, between the level and that band's edge. They're given where they lie in the gap and both charges keep the carrier on the defect, and don't show that it glows. A width is at half height, for a Gaussian. It takes one vibration along the line for all those in the cell, and so is narrower than they would give wherever soft and stiff ones both take part. A cross-section is for direct capture by many phonons alone, into one final structure, and is the coefficient over √(3kT/m), with the density-of-states mass. It leaves out capture through excited or hydrogen-like states, other vibrations, Auger capture and light, so a real one can be far larger. The carrier is taken to be in its band, though many oxides trap holes by themselves. A host's atom between the sites, with an empty site beside it, has sometimes just swung aside by about 1 Å, with its bonds whole. A small v is a vacancy.", "notes_with_values_in_HSE06_unless_they_name_another_method": ["In this host HSE06 traps a hole with no defect, about 0.18 eV from its band's edge. So a defect binds one only by as much as its level is deeper than that.", "Some of these results are doubtful; see the notes after them."], "band_gap_eV": {"HSE06": 5.29, "DD-r²SCAN": 6.01, "HISS": 6.14, "r²SCAN": 4.15}, "level_above_valence_band_eV": {"HSE06": 4.68, "DD-r²SCAN": 5.13, "HISS": 5.57, "r²SCAN": 3.71}, "distance_between_the_minima_u½Å": {"HSE06": 7.95, "DD-r²SCAN": 7.85, "HISS": 7.88, "r²SCAN": 7.73}, "longest_move_of_an_atom_Å": {"HSE06": 0.97, "DD-r²SCAN": 0.96, "HISS": 0.96, "r²SCAN": 0.95}, "part_of_each_relaxation_energy_from_ions_beyond_the_cell_eV": 0.27, "states": [{"charge": -3, "net_spin_μB": 1, "structure_in_HSE06": "One O lies between the sites, with 3 Zr at 2.02 to 2.69 Å, 1 Ru at 2.27 Å and 1 O at 2.47 Å. One Ru lies 0.64 Å from a 7-fold site of Zr, with 5 O at 2.03 to 2.32 Å and 1 Zr at 2.63 Å. A 3-fold site of O is empty, 1.01 Å from the O and 1.52 Å from the Ru. Those two atoms are 2.27 Å apart.", "relaxation_energy_eV": {"HSE06": 1.69, "DD-r²SCAN": 1.72, "HISS": 1.88, "r²SCAN": 1.45}, "phonon_energy_meV": {"HSE06": 28, "DD-r²SCAN": 29, "HISS": 30, "r²SCAN": 27}, "Huang_Rhys_factor": {"HSE06": 53.0, "DD-r²SCAN": 54.0, "HISS": 57.0, "r²SCAN": 47.0}}, {"charge": -4, "net_spin_μB": 0, "structure_in_HSE06": "One O lies between the sites, with 3 Zr at 2.03 to 2.40 Å and 3 O at 2.43 to 2.54 Å. One O lies between the sites, with 4 Zr at 2.11 to 2.29 Å and 5 O at 2.45 to 2.72 Å. One Ru lies 0.61 Å from a 7-fold site of Zr, with 4 O at 2.03 to 2.20 Å and 2 Zr at 2.61 to 2.68 Å. A 3-fold site of O is empty, 1.22 Å from the O, 1.26 Å from the O and 4.21 Å from the Ru. A 3-fold site of O is empty, 4.01 Å from the O, 1.75 Å from the O and 1.56 Å from the Ru. The two empty sites are 2.80 Å apart.", "relaxation_energy_eV": {"HSE06": 1.6, "DD-r²SCAN": 1.67, "HISS": 1.83, "r²SCAN": 1.34}, "phonon_energy_meV": {"HSE06": 28, "DD-r²SCAN": 28, "HISS": 28, "r²SCAN": 27}, "Huang_Rhys_factor": {"HSE06": 51.0, "DD-r²SCAN": 53.0, "HISS": 58.0, "r²SCAN": 42.0}}], "electron_capture": {"reaction": "Ru_Zr(-3) + e⁻ → Ru_Zr(-4)", "centre": "repulsive", "energy_released_eV": {"HSE06": 0.61, "DD-r²SCAN": 0.88, "HISS": 0.56, "r²SCAN": 0.44}, "Marcus's_barrier_eV": {"HSE06": 0.16, "DD-r²SCAN": 0.1, "HISS": 0.22, "r²SCAN": 0.16}, "absorbed_light_that_frees_the_carrier_eV": {"HSE06": 2.3, "DD-r²SCAN": 2.59, "HISS": 2.44, "r²SCAN": 1.89}, "no_cross_section": "No usable electron–phonon coupling was obtained."}, "hole_capture": {"reaction": "Ru_Zr(-4) + h⁺ → Ru_Zr(-3)", "centre": "attractive", "energy_released_eV": {"HSE06": 4.68, "DD-r²SCAN": 5.13, "HISS": 5.57, "r²SCAN": 3.71}, "barrier_rests_on_an_extended_curve_in": "DD-r²SCAN, HISS and r²SCAN", "barrier_on_the_curves_eV": {"HSE06": "not found, as too few points count", "DD-r²SCAN": "over 2.5", "HISS": "over 2.5"}, "Marcus's_barrier_eV": {"HSE06": 1.4, "DD-r²SCAN": 1.75, "HISS": 1.87, "r²SCAN": 0.96}, "emitted_light_eV": {"HSE06": 2.99, "DD-r²SCAN": 3.42, "HISS": 3.7, "r²SCAN": 2.26}, "no_cross_section": "No usable electron–phonon coupling was obtained."}, "agreement_between_methods": {"the_level_lies": {"in the gap's upper half": "HSE06, DD-r²SCAN, HISS and r²SCAN"}, "the_lower_barrier_on_the_curves_is": {"the electron's": "DD-r²SCAN, HISS and r²SCAN"}, "the_electron's_capture_is": {"not inverted": "HSE06, DD-r²SCAN, HISS and r²SCAN"}, "the_hole's_capture_is": {"inverted": "HSE06, DD-r²SCAN, HISS and r²SCAN"}, "range_of_λ_among_the_hybrids_as_percent_of_its_mean": 12}, "atoms_in_HSE06": {"orbital_that_takes_the_carrier": "By Löwdin's projections at x = 0.44 and one k-point, which can make like atoms differ, it has 79% on Ru1 (mostly d) and 7% on O1 (mostly p), and 1% on the half of the atoms that is furthest from the defect.", "bonds_and_near_distances_that_change_most_Å_from_-3_to_-4": ["Zr4–O1 3.424 → 2.293", "O6–Zr5 3.392 → 2.402", "O6–Zr2 2.260 → 3.242", "O1–Ru1 2.275 → 3.214", "Zr3–O1 2.688 → 2.267", "Zr2–Ru1 2.969 → 2.613"], "columns": "atom | place at x = 0, in Å from the defect's middle | move to x = 1, in Å | moments at x = 0 and 1, in μB | Bader charges likewise", "nearest_atoms": ["Ru1 | 0.25 0.22 1.20 | 0.09 0.00 0.01 | 0.89 0.00 | 0.81 0.43", "O1 | 0.03 0.04 -1.06 | -0.31 -0.38 -0.83 | 0.08 0.00 | -1.29 -1.37", "Zr1 | -1.78 0.77 -0.38 | 0.08 -0.10 -0.09 | -0.03 0.00 | 2.56 2.52", "Zr2 | 0.92 -1.77 -0.91 | -0.06 0.19 0.29 | -0.02 0.00 | 2.63 2.45", "O2 | -1.36 1.40 1.54 | 0.07 -0.01 -0.10 | 0.00 0.00 | -1.25 -1.25", "O3 | -0.69 -1.18 2.48 | 0.02 0.00 -0.04 | 0.01 0.00 | -1.27 -1.28", "O4 | 2.10 -0.78 0.70 | 0.10 0.04 0.12 | 0.00 0.00 | -1.35 -1.33", "O5 | 1.57 2.00 0.53 | -0.04 -0.06 0.01 | 0.01 0.00 | -1.34 -1.34", "O6 | 0.30 -1.40 -3.05 | 0.21 -0.19 -0.79 | 0.01 0.00 | -1.33 -1.31", "O7 | -0.92 2.51 -1.07 | 0.08 -0.14 -0.09 | 0.00 0.00 | -1.34 -1.35", "Zr3 | 1.27 0.35 -3.42 | -0.07 -0.03 -0.06 | 0.01 0.00 | 2.71 2.70", "O8 | 2.54 -0.67 -1.89 | -0.14 -0.03 0.07 | 0.00 0.00 | -1.39 -1.40", "O9 | -0.86 -2.80 -1.12 | 0.07 0.02 0.01 | 0.00 0.00 | -1.36 -1.37", "Zr4 | -1.56 -2.21 -3.08 | 0.26 0.17 0.04 | 0.00 0.00 | 2.71 2.70", "Zr5 | 1.75 -1.76 -6.09 | -0.12 0.02 0.13 | 0.00 0.00 | 2.72 2.71"]}, "curves_in_HSE06": {"columns": "x | Q in u½Å | the cell's energy in eV above its own minimum, of Ru_Zr(-3) | of Ru_Zr(-4). Brackets mark a point that the curve leaves out, as one charge's electrons are changing their state there or before it, and a dash one that wasn't obtained.", "points": ["-0.53 | -4.19 | 2.647 | –", "-0.41 | -3.25 | 1.437 | (2.929)", "-0.29 | -2.27 | 0.633 | (2.197)", "-0.17 | -1.31 | 0.192 | (1.745)", "0.00 | 0.00 | 0.000 | 1.331", "0.11 | 0.88 | 0.067 | 1.128", "0.22 | 1.77 | 0.238 | 0.966", "0.33 | 2.65 | 0.468 | 0.824", "0.44 | 3.53 | 0.720 | 0.682", "0.56 | 4.42 | 0.959 | 0.527", "0.67 | 5.30 | 1.164 | 0.359", "0.78 | 6.18 | (1.288) | 0.192", "0.89 | 7.06 | (1.317) | 0.057", "1.00 | 7.95 | (1.419) | 0.000", "1.18 | 9.39 | (1.904) | 0.234", "1.28 | 10.18 | (2.448) | 0.643", "1.39 | 11.04 | (3.410) | 1.457", "1.49 | 11.82 | (4.755) | 2.671"]}, "host_crystal": {"primitive_cell_Å": ["5.1534 0.0000 -0.0098", "0.0000 5.2249 0.0000", "-0.8617 0.0000 5.2606"], "supercell_matrix": [[-1, -2, -1], [1, -2, 1], [-2, 1, 1]], "nearest_image_Å": 12.5, "means_over_directions_in_r²SCAN": {"optical_permittivity": 4.86, "static_permittivity": 20.1, "mean_longitudinal_optical_phonon_meV": 87}, "masses_of_one_band_and_valley_in_HSE06": {"electron": {"density_of_states": 3.1, "harmonic_mean": 1.4}, "hole": {"density_of_states": 3.3, "harmonic_mean": 2.6}}}, "notes_on_the_results": {"notes_with_values_in_HSE06_unless_they_name_another_method": ["This Ru_Zr(-3) lies 0.19 eV above the lowest that was found at that charge, and so is metastable. The level between the two charges' lowest states is at 4.87 eV from the valence band's edge.", "Ru_Zr(-3) is never the lowest charge (a negative U), by at least 0.03 eV: -2 and -4 are equal at 4.90 eV from the valence band's edge.", "At the other charge's structure Ru_Zr(-4) has a lower electronic state than the one whose values are given: by 0.36 eV in HSE06 (net spin 0 μB), 0.39 eV in DD-r²SCAN (net spin 0 μB), 0.63 eV in HISS (net spin 2 μB) and 0.18 eV in r²SCAN (net spin 0 μB).", "In HSE06, DD-r²SCAN, HISS and r²SCAN the carrier changes its orbital on the defect between the minima. The curves keep to one orbital, so barriers beyond that change are less sure.", "In HSE06, DD-r²SCAN, HISS and r²SCAN an atom moves by over 0.6 Å, so one straight vibration describes the change only roughly."]}, "run_times": ["HSE06 relaxation and search for lower electronic states in our DFT code, 4 runs (144 atoms): 28 to 57 s each on one H200.", "HSE06 in our DFT code: both charges' relaxations, the points of both curves, and the searches for lower electronic states (144 atoms): 296 s on one H200.", "HSE06 relaxation of the perfect supercell, and band edges in the primitive cell, in our DFT code (144 atoms): 16 s on one H200.", "HSE06 electron–phonon couplings with the band edges in our DFT code (144 atoms): 63 s on one H200.", "DD-r²SCAN in our DFT code: both charges' relaxations, the points of both curves, and the searches for lower electronic states (144 atoms): 323 s on one H200.", "DD-r²SCAN relaxation of the perfect supercell, and band edges in the primitive cell, in our DFT code (144 atoms): 24 s on one H200.", "HISS in our DFT code: both charges' relaxations, the points of both curves, and the searches for lower electronic states (144 atoms): 327 s on one H200.", "HISS relaxation of the perfect supercell, and band edges in the primitive cell, in our DFT code (144 atoms): 33 s on one H200.", "r²SCAN in our DFT code: both charges' relaxations, the points of both curves, and the searches for lower electronic states (144 atoms): 1,183 s on 32 vCPUs (AMD EPYC).", "r²SCAN relaxation of the perfect supercell, and band edges in the primitive cell, in our DFT code (144 atoms): 12 s on 32 vCPUs (AMD EPYC)."]}